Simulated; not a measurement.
{"formula": "CuSbO3F", "space_group": "P-1", "property": "refractive index and optical absorption", "method": {"name": "r²SCAN by independent particles, moved to HSE06's gap, without excitons, local fields, phonons or spin–orbit coupling", "program": "dft", "known_error": "We have no test on magnets, and in our tests on 54 other crystals with direct gaps over 1.2 eV, it missed the refractive index measured below the gap by 3% on average."}, "notes": ["The onsets share the error of HSE06's gap. In our tests on nine magnetic oxides of copper, HSE06's gap was always wider than the measured one, by 1.4 eV on average.", "The remaining notes are on the crystal's structure and ground state.", "r²SCAN can choose the wrong magnetic order, or give one to a crystal that really has none."], "caution": "Some of these results are doubtful; see the notes after them.", "values": {"refractive_index_at_long_wavelengths": 1.98, "electronic_permittivity": 3.92, "refractive_index_at_589_nm": 2.06, "refractive_index_at_589_nm_by_polarisation": {"at 39° from a": 1.9, "at 47° from b": 2.04, "at 15° from c": 2.24}, "birefringence_at_long_wavelengths": 0.263, "birefringence_at_589_nm": 0.333, "abbe_number": 13, "onset_of_direct_absorption_at_1_per_μm_eV": 3.11, "onset_above_band_gap_eV": 0.37, "onset_of_direct_absorption_at_10_per_μm_eV": 3.3, "direct_absorption_at_589_nm_per_μm": 0, "efficiency_of_an_ideal_solar_cell_0.5_μm_thick_by_direct_absorption_percent": 3.3}, "structure": {"cell": {"a": 3.876, "b": 6.641, "c": 6.664, "alpha": 59.33, "beta": 83.22, "gamma": 79.62}, "sites": [["Cu", "2i", 0.2298, 0.3465, 0.2003], ["Sb", "2i", 0.2404, 0.185, 0.7784], ["O", "2i", 0.1688, 0.4036, 0.894], ["O", "2i", 0.2483, 0.9101, 0.1338], ["O", "2i", 0.2917, 0.371, 0.4567], ["F", "2i", 0.3428, 0.8952, 0.7368]], "relaxed_in": "r²SCAN", "starting_structure": "a calculated one from the Open Quantum Materials Database"}, "ground_state": {"method": "r²SCAN", "program": "dft", "energy_above_hull_meV_per_atom": 112, "magnetic_order": "antiferromagnetic"}, "notes_on_the_results": {"notes": ["Every transition is moved up by 1.48 eV, which makes the least direct gap 2.84 eV, as in HSE06. The band gap in HSE06 is 2.74 eV, and without phonons nothing is absorbed between the two.", "The transition across r²SCAN's least direct gap is forbidden or nearly so: its Kane energy 2|p|²/m is under 0.01 eV. The first transition at that point whose mean Kane energy is 1 eV or more lies 2.11 eV higher.", "Some polarisation reaches 1 per μm at 3.08 eV, and at 3.19 eV all of them do, a spread of 0.11 eV. The first polarisation lies nearly perpendicular to the ab plane and the last at 31° from b, 81° apart.", "Up to 10 eV, the mean ε₂, smoothed by 0.1 eV, has peaks of 2.1 at 3.5 eV, 2.0 at 4.7 eV, 2.8 at 5.4 eV and 2.7 at 6.4 eV.", "Sunlight (AM1.5G) offers 3.6 mA/cm² above the band gap of 2.74 eV, of which a film 500 nm thick on a mirror, with no reflection at its front, absorbs 1.5 by direct transitions. With only the radiative loss of a perfect absorber with that gap, a film's efficiency would be 3.3%. That is as uncertain as the absorption near the edge.", "The shift exceeds the gap that it corrects, so the strength of the absorption near the edge is uncertain. Where that absorption is strong, the index is uncertain too, even at long wavelengths. In a magnet one shift for all transitions is crude, and those within an ion's own shell, which colour many such crystals, are missing. If p, d or f levels of Sb form a band edge, spin–orbit coupling mixes them, which can brighten a weak or forbidden transition, though not one that parity forbids, and can shrink the spread between polarisations.", "The remaining notes are on the crystal's structure and ground state.", "Without a U, the gap in r²SCAN of a compound with moments on an open d shell can be several times too narrow."]}, "run_times": {"this_property": ["HSE06 single point with band energies (24 atoms, 36 k-points, bands at 9 k-points, spin-polarised): 81 s on 16 vCPUs (AMD EPYC).", "r²SCAN single point with independent-particle optics (24 atoms, 150 k-points, 184 bands, k·p interpolation between the k-points, spin-polarised): 1.8 min on 16 vCPUs (AMD EPYC).", "r²SCAN single point with independent-particle optics (24 atoms, 150 k-points, 1 k-point for the optics, 31 empty bands, spin-polarised): 50 s on 16 vCPUs (AMD EPYC).", "Together these used 64 vCPU-minutes."]}}